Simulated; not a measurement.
{"material": "SrGeO₃/KTaO₃ on SrTiO₃(001)", "family": "junctions of perovskite oxides", "design": {"substrate": "SrTiO3", "face": "001", "first": "SrGeO3", "second": "KTaO3"}, "junction": "SrGeO₃/KTaO₃ on SrTiO₃(001)", "structure": "perovskite", "substrate": "SrTiO₃", "face": "(001)", "method": {"program": "dft", "version": "0.2.0 for most permittivities and relaxations of superlattices", "settings": "PAW at 520 eV. Each layer is relaxed in r²SCAN as a strained bulk crystal. Its band edges are those of a dielectric-dependent hybrid, which is PBE0 with its share of exact exchange set once to the inverse of the layer's electronic permittivity in r²SCAN. r²SCAN adds the shifts from a finer k-mesh and from spin–orbit coupling. The potentials at the atoms of an r²SCAN superlattice line up the two layers, whose middles are held while the interfaces relax, and the barriers are the mean of its two interfaces'."}, "check_against_measurements": {"summary": "The barrier for holes was compared with five measured junctions (Schafranek et al., 2011; Treske et al., 2015; Baniecki et al., 2017; Kim et al., 2019; Hoffmann et al., 2026), which are too few for a verdict. Two of the five are photoemission values that their authors think 0.3 and 0.4 eV too small, and two more junctions were left out since laboratories disagree. Its mean error was 0.58 eV in a value, more than the measured values' mean size of 0.34 eV, and 0.43 eV in a change between two junctions, which beats predicting no change (0.73 eV) only through one of the five. Two barriers calculated as 1.1 eV were measured as 0.16 and 0.30 eV, and one calculated as −0.54 eV as 0.15 eV. HSE06, which hadn't been chosen beforehand, did better on the same five, with 0.37 eV in a value and 0.16 eV in a change. The barrier for electrons did worse than predicting no change, with a mean error of 1.2 eV on six junctions, whose values were derived from valence offsets and gaps, or from tunnelling fits that their authors call underestimates (Kim et al., 2017 and 2019; Cho et al., 2021). Alloys and the gaps are unchecked.", "properties": {"barrier for holes": {"bar": "missed, with too few cases, an error in a change of 0.43 eV, against a bar of 0.35 and 0.73 for predicting no change, and an error in a value of 0.58 eV, against a bar of 0.17", "least_change_taken_as_resolved": "0.75 eV"}}, "failed": {"barrier for electrons": "an error in a change of 0.83 eV, against a bar of 0.13 and 0.27 for predicting no change"}}, "warnings": "An alloy is one small ordered cell, the interfaces are undoped, and the atoms don't vibrate. Whether a layer could be grown, or would relax its strain, separate or take another structure, is untested. Each bulk layer keeps a centre of inversion, so a ferroelectric is calculated unpolarised. The superlattice's free planes can polarise. In five junctions with a titanate, barring their moves in the plane changed the r²SCAN line-up by up to 0.05 eV. Relaxed in the DFT code's r²SCAN, eleven alloys' lattice constants lay from 0.1% below to 0.8% above the interpolated ones, so an alloy's strains can be out by that much. Two B cations in equal amounts are in rock-salt order, whose gap may be far from a random alloy's. The layers share an AO plane at one interface and a BO₂ plane at the other, and the barriers are the mean of the two. Those planes leave no charge even where the cations' valences differ, so any electron gas is left out.", "definitions": "The barrier for electrons is the second layer's conduction edge less the first's, and that for holes is the first's valence edge less the second's. Of the four methods, the last is the result, and the only one that the check against measurements speaks of. The substrate only sets the lattice in the plane. Strain is positive under tension, against a lattice that in an alloy is interpolated linearly between calculated ones.", "barriers_from_the_first_layer_into_the_second_eV": {"r²SCAN": {"electrons": 1.156, "holes": 0.647}, "HSE06": {"electrons": 1.332, "holes": 0.507}, "dielectric-dependent hybrid": {"electrons": 1.35, "holes": 0.444}, "that hybrid with spin–orbit coupling": {"electrons": 1.204, "holes": 0.444}}, "calculated_alignment": "straddling (type I)", "layers": [{"material": "SrGeO₃", "is_an_ordered_model_of_an_alloy": false, "strains_along_the_cell_vectors_in_the_plane_percent": [2.71, 2.71], "principal_strains_in_the_plane_percent": [2.71, 2.71], "strain_along_the_growth_percent": -1.91, "mean_bonds_A": {"Ge–O": 1.927}, "mean_B_O_B_angles_degrees": {"in the plane": 174.7, "across the plane": 171.5}, "electronic_permittivity_r2scan": 4.57, "share_of_exact_exchange": 0.219, "orbitals_of_the_edges_r2scan": {"valence": {"O 2p": 0.999}, "conduction": {"O 2s": 0.176, "O 2p": 0.274, "Ge 4s": 0.545}}, "gap_eV": {"r²SCAN": 0.878, "HSE06": 1.802, "dielectric-dependent hybrid": 2.205, "that hybrid with spin–orbit coupling": 2.206}, "structure_before_relaxing_A": {"symbols": ["O", "O", "O", "O", "O", "O", "O", "O", "O", "O", "O", "O", "Ge", "Ge", "Ge", "Ge", "Sr", "Sr", "Sr", "Sr"], "cell": [[5.524, 0.0, 0.0], [0.0, 5.524, 0.0], [0.0, 0.0, 7.484738]], "positions": [[1.2429, 1.5191, -0.18711], [4.0049, 1.2429, 0.18711], [1.5191, 4.2811, -0.18711], [4.2811, 4.0049, 0.18711], [0.276213, 0.0, 1.871184], [2.485787, 2.762, 1.871184], [1.2429, 1.5191, 3.929479], [4.0049, 1.2429, 3.555259], [1.5191, 4.2811, 3.929479], [4.2811, 4.0049, 3.555259], [-0.276213, 0.0, 5.613553], [3.038213, 2.762, 5.613553], [0.0, 0.0, 0.0], [2.762, 2.762, 0.0], [0.0, 0.0, 3.742369], [2.762, 2.762, 3.742369], [2.762, 0.0, 1.871184], [0.0, 2.762, 1.871184], [2.762, 0.0, 5.613553], [0.0, 2.762, 5.613553]]}, "structure_after_relaxing_A": {"symbols": ["O", "O", "O", "O", "O", "O", "O", "O", "O", "O", "O", "O", "Ge", "Ge", "Ge", "Ge", "Sr", "Sr", "Sr", "Sr"], "cell": [[5.524, 0.0, 0.0], [0.0, 5.524, 0.0], [0.0, 0.0, 7.460785]], "positions": [[1.381008, 1.380993, 7.370577], [4.143008, 1.381007, 0.090207], [1.380992, 4.142993, 7.370577], [4.142992, 4.143007, 0.090207], [0.1378, -4e-06, 1.865196], [2.6242, 2.761996, 1.865196], [1.381008, 1.380993, 3.8206], [4.143008, 1.381007, 3.640185], [1.380992, 4.142993, 3.8206], [4.142992, 4.143007, 3.640185], [5.3862, 4e-06, 5.595589], [2.8998, 2.762004, 5.595589], [0.0, -0.0, -0.0], [2.762, 2.762, -0.0], [0.0, -0.0, 3.730392], [2.762, 2.762, 3.730392], [2.754228, 5e-06, 1.865196], [0.007772, 2.762005, 1.865196], [2.769772, -5e-06, 5.595589], [-0.007772, 2.761995, 5.595589]]}}, {"material": "KTaO₃", "is_an_ordered_model_of_an_alloy": false, "strains_along_the_cell_vectors_in_the_plane_percent": [-2.11, -2.11], "principal_strains_in_the_plane_percent": [-2.11, -2.11], "strain_along_the_growth_percent": 0.8, "mean_bonds_A": {"Ta–O": 1.972}, "mean_B_O_B_angles_degrees": {"in the plane": 179.8, "across the plane": 180.0}, "electronic_permittivity_r2scan": 4.86, "share_of_exact_exchange": 0.206, "orbitals_of_the_edges_r2scan": {"valence": {"O 2p": 0.999}, "conduction": {"Ta 5d": 1.0}}, "gap_eV": {"r²SCAN": 2.68, "HSE06": 3.64, "dielectric-dependent hybrid": 3.999, "that hybrid with spin–orbit coupling": 3.854}, "structure_before_relaxing_A": {"symbols": ["O", "O", "O", "O", "O", "O", "O", "O", "O", "O", "O", "O", "Ta", "Ta", "Ta", "Ta", "K", "K", "K", "K"], "cell": [[5.524, 0.0, 0.0], [0.0, 5.524, 0.0], [0.0, 0.0, 8.082705]], "positions": [[1.2429, 1.5191, -0.202078], [4.0049, 1.2429, 0.202078], [1.5191, 4.2811, -0.202078], [4.2811, 4.0049, 0.202078], [0.276186, 0.0, 2.020676], [2.485814, 2.762, 2.020676], [1.2429, 1.5191, 4.24343], [4.0049, 1.2429, 3.839274], [1.5191, 4.2811, 4.24343], [4.2811, 4.0049, 3.839274], [-0.276186, 0.0, 6.062029], [3.038186, 2.762, 6.062029], [0.0, 0.0, 0.0], [2.762, 2.762, 0.0], [0.0, 0.0, 4.041352], [2.762, 2.762, 4.041352], [2.762, 0.0, 2.020676], [0.0, 2.762, 2.020676], [2.762, 0.0, 6.062029], [0.0, 2.762, 6.062029]]}, "structure_after_relaxing_A": {"symbols": ["O", "O", "O", "O", "O", "O", "O", "O", "O", "O", "O", "O", "Ta", "Ta", "Ta", "Ta", "K", "K", "K", "K"], "cell": [[5.524, 0.0, 0.0], [0.0, 5.524, 0.0], [0.0, 0.0, 8.043456]], "positions": [[1.378832, 1.383162, 8.042561], [4.140832, 1.378838, 0.000896], [1.383168, 4.145162, 8.042561], [4.145168, 4.140838, 0.000896], [0.00083, 0.000186, 2.010864], [2.76117, 2.762186, 2.010864], [1.378832, 1.383162, 4.022624], [4.140832, 1.378838, 4.020832], [1.383168, 4.145162, 4.022624], [4.145168, 4.140838, 4.020832], [5.52317, -0.000186, 6.032592], [2.76283, 2.761814, 6.032592], [0.0, 0.0, -0.0], [2.762, 2.762, -0.0], [0.0, 0.0, 4.021728], [2.762, 2.762, 4.021728], [2.761977, -3e-06, 2.010864], [2.3e-05, 2.761997, 2.010864], [2.762023, 3e-06, 6.032592], [-2.3e-05, 2.762003, 6.032592]]}}], "superlattice": {"thicknesses_A": {"KTaO₃": 22.1, "SrGeO₃": 24.2}, "atoms_held": [1, 3, 6, 8, 11, 14, 17, 20, 23, 26, 29, 31, 34, 36, 39, 42, 45, 48, 51, 53, 56, 59, 63, 66, 70, 73, 76, 79, 82, 85, 89, 92, 95, 98, 102, 105, 108, 111, 115, 118], "structure_before_relaxing_A": {"symbols": ["O", "O", "O", "O", "O", "O", "O", "O", "O", "O", "O", "O", "O", "O", "O", "O", "O", "O", "O", "O", "O", "O", "O", "O", "O", "O", "O", "O", "O", "O", "O", "O", "O", "Ta", "Ta", "Ta", "Ta", "Ta", "Ta", "Ta", "Ta", "Ta", "Ta", "Ta", "K", "K", "K", "K", "K", "K", "K", "K", "K", "K", "K", "O", "O", "O", "O", "O", "O", "O", "O", "O", "O", "O", "O", "O", "O", "O", "O", "O", "O", "O", "O", "O", "O", "O", "O", "O", "O", "O", "O", "O", "O", "O", "O", "O", "O", "O", "O", "O", "O", "O", "Ge", "Ge", "Ge", "Ge", "Ge", "Ge", "Ge", "Ge", "Ge", "Ge", "Ge", "Ge", "Ge", "Sr", "Sr", "Sr", "Sr", "Sr", "Sr", "Sr", "Sr", "Sr", "Sr", "Sr", "Sr", "Sr"], "cell": [[5.524, 0.0, 0.0], [0.0, 5.524, 0.0], [0.0, 0.0, 46.367055]], "positions": [[1.378832, 1.383162, 46.36616], [1.378832, 1.383162, 8.042561], [1.378832, 1.383162, 16.086017], [4.140832, 1.378838, 8.044352], [4.140832, 1.378838, 16.087808], [1.383168, 4.145162, 46.36616], [1.383168, 4.145162, 8.042561], [1.383168, 4.145162, 16.086017], [4.145168, 4.140838, 8.044352], [4.145168, 4.140838, 16.087808], [0.00083, 0.000186, 2.010864], [0.00083, 0.000186, 10.05432], [0.00083, 0.000186, 18.097776], [2.76117, 2.762186, 2.010864], [2.76117, 2.762186, 10.05432], [2.76117, 2.762186, 18.097776], [1.378832, 1.383162, 4.022624], [1.378832, 1.383162, 12.06608], [1.378832, 1.383162, 20.109536], [4.140832, 1.378838, 4.020832], [4.140832, 1.378838, 12.064288], [4.140832, 1.378838, 20.107744], [1.383168, 4.145162, 4.022624], [1.383168, 4.145162, 12.06608], [1.383168, 4.145162, 20.109536], [4.145168, 4.140838, 4.020832], [4.145168, 4.140838, 12.064288], [4.145168, 4.140838, 20.107744], [5.52317, 5.523814, 6.032592], [5.52317, 5.523814, 14.076048], [2.76283, 2.761814, 6.032592], [2.76283, 2.761814, 14.076048], [2.76283, 2.761814, 22.119504], [0.0, 0.0, -0.0], [0.0, 0.0, 8.043456], [0.0, 0.0, 16.086912], [2.762, 2.762, 8.043456], [2.762, 2.762, 16.086912], [0.0, 0.0, 4.021728], [0.0, 0.0, 12.065184], [0.0, 0.0, 20.10864], [2.762, 2.762, 4.021728], [2.762, 2.762, 12.065184], [2.762, 2.762, 20.10864], [2.761977, 5.523997, 2.010864], [2.761977, 5.523997, 10.05432], [2.761977, 5.523997, 18.097776], [2.3e-05, 2.761997, 2.010864], [2.3e-05, 2.761997, 10.05432], [2.3e-05, 2.761997, 18.097776], [2.762023, 3e-06, 6.032592], [2.762023, 3e-06, 14.076048], [5.523977, 2.762003, 6.032592], [5.523977, 2.762003, 14.076048], [5.523977, 2.762003, 22.119504], [1.381008, 1.380993, 23.894492], [1.381008, 1.380993, 31.355277], [1.381008, 1.380993, 38.816062], [4.143008, 1.381007, 24.074907], [4.143008, 1.381007, 31.535692], [4.143008, 1.381007, 38.996477], [4.143008, 1.381007, 0.090207], [1.380992, 4.142993, 23.894492], [1.380992, 4.142993, 31.355277], [1.380992, 4.142993, 38.816062], [4.142992, 4.143007, 24.074907], [4.142992, 4.143007, 31.535692], [4.142992, 4.143007, 38.996477], [4.142992, 4.143007, 0.090207], [0.1378, 5.523996, 25.849896], [0.1378, 5.523996, 33.310681], [0.1378, 5.523996, 40.771466], [2.6242, 2.761996, 25.849896], [2.6242, 2.761996, 33.310681], [2.6242, 2.761996, 40.771466], [1.381008, 1.380993, 27.8053], [1.381008, 1.380993, 35.266085], [1.381008, 1.380993, 42.72687], [4.143008, 1.381007, 27.624885], [4.143008, 1.381007, 35.08567], [4.143008, 1.381007, 42.546455], [1.380992, 4.142993, 27.8053], [1.380992, 4.142993, 35.266085], [1.380992, 4.142993, 42.72687], [4.142992, 4.143007, 27.624885], [4.142992, 4.143007, 35.08567], [4.142992, 4.143007, 42.546455], [5.3862, 4e-06, 22.119504], [5.3862, 4e-06, 29.580289], [5.3862, 4e-06, 37.041074], [5.3862, 4e-06, 44.501859], [2.8998, 2.762004, 29.580289], [2.8998, 2.762004, 37.041074], [2.8998, 2.762004, 44.501859], [0.0, 0.0, 23.9847], [0.0, 0.0, 31.445485], [0.0, 0.0, 38.90627], [2.762, 2.762, 23.9847], [2.762, 2.762, 31.445485], [2.762, 2.762, 38.90627], [2.762, 2.762, 0.0], [0.0, 0.0, 27.715092], [0.0, 0.0, 35.175877], [0.0, 0.0, 42.636662], [2.762, 2.762, 27.715092], [2.762, 2.762, 35.175877], [2.762, 2.762, 42.636662], [2.754228, 5e-06, 25.849896], [2.754228, 5e-06, 33.310681], [2.754228, 5e-06, 40.771466], [0.007772, 2.762005, 25.849896], [0.007772, 2.762005, 33.310681], [0.007772, 2.762005, 40.771466], [2.769772, 5.523995, 22.119504], [2.769772, 5.523995, 29.580289], [2.769772, 5.523995, 37.041074], [2.769772, 5.523995, 44.501859], [5.516228, 2.761995, 29.580289], [5.516228, 2.761995, 37.041074], [5.516228, 2.761995, 44.501859]]}, "structure_after_relaxing_A": {"symbols": ["O", "O", "O", "O", "O", "O", "O", "O", "O", "O", "O", "O", "O", "O", "O", "O", "O", "O", "O", "O", "O", "O", "O", "O", "O", "O", "O", "O", "O", "O", "O", "O", "O", "Ta", "Ta", "Ta", "Ta", "Ta", "Ta", "Ta", "Ta", "Ta", "Ta", "Ta", "K", "K", "K", "K", "K", "K", "K", "K", "K", "K", "K", "O", "O", "O", "O", "O", "O", "O", "O", "O", "O", "O", "O", "O", "O", "O", "O", "O", "O", "O", "O", "O", "O", "O", "O", "O", "O", "O", "O", "O", "O", "O", "O", "O", "O", "O", "O", "O", "O", "O", "Ge", "Ge", "Ge", "Ge", "Ge", "Ge", "Ge", "Ge", "Ge", "Ge", "Ge", "Ge", "Ge", "Sr", "Sr", "Sr", "Sr", "Sr", "Sr", "Sr", "Sr", "Sr", "Sr", "Sr", "Sr", "Sr"], "cell": [[5.524, 0.0, 0.0], [0.0, 5.524, 0.0], [0.0, 0.0, 46.367055]], "positions": [[1.40768, 1.406778, 46.354348], [1.378832, 1.383162, 8.042561], [1.383657, 1.378299, 16.085569], [4.140832, 1.378838, 8.044352], [4.146359, 1.384171, 16.091046], [1.40767, 4.117272, 46.354296], [1.383168, 4.145162, 8.042561], [1.37786, 4.139696, 16.085606], [4.145168, 4.140838, 8.044352], [4.140545, 4.145435, 16.09102], [0.013243, -1.5e-05, 2.044753], [0.00083, 0.000186, 10.05432], [0.007708, -0.000112, 18.098327], [2.748894, 2.762115, 2.002439], [2.76117, 2.762186, 10.05432], [2.75408, 2.761866, 18.098275], [1.385421, 1.372161, 4.03726], [1.378832, 1.383162, 12.06608], [1.395595, 1.366617, 20.128698], [4.151685, 1.385676, 4.027527], [4.140832, 1.378838, 12.064288], [4.125971, 1.363532, 20.103803], [1.371708, 4.138246, 4.037307], [1.383168, 4.145162, 12.06608], [1.399941, 4.16153, 20.129265], [4.137996, 4.152131, 4.02758], [4.145168, 4.140838, 12.064288], [4.130329, 4.155914, 20.10317], [5.521071, 5.524065, 6.045963], [5.52317, 5.523814, 14.076048], [2.764526, 2.762026, 6.032272], [2.76283, 2.761814, 14.076048], [2.787949, 2.762042, 22.081729], [-0.004094, -3.2e-05, 0.112179], [0.0, 0.0, 8.043456], [0.000637, -8.9e-05, 16.083275], [2.762, 2.762, 8.043456], [2.761646, 2.761906, 16.083357], [0.00039, 4.5e-05, 4.070843], [0.0, 0.0, 12.065184], [0.000368, -9.5e-05, 20.110103], [2.760974, 2.762053, 3.979302], [2.762, 2.762, 12.065184], [2.764669, 2.761906, 20.110236], [2.761397, 5.524085, 2.009876], [2.761977, 5.523997, 10.05432], [2.762853, 5.523872, 18.086564], [-0.000137, 2.762047, 2.009939], [2.3e-05, 2.761997, 10.05432], [8.9e-05, 2.761879, 18.097179], [2.761962, -9e-06, 6.033982], [2.762023, 3e-06, 14.076048], [5.523724, 2.762, 6.033993], [5.523977, 2.762003, 14.076048], [5.522767, 2.76199, 22.163089], [1.411644, 1.350917, 23.955729], [1.381008, 1.380993, 31.355277], [1.380889, 1.380694, 38.82609], [4.116772, 1.354322, 24.033086], [4.143008, 1.381007, 31.535692], [4.143671, 1.380532, 38.988748], [4.118312, 1.406664, 0.029252], [1.411468, 4.172858, 23.956101], [1.380992, 4.142993, 31.355277], [1.380905, 4.143351, 38.82599], [4.116648, 4.169788, 24.033424], [4.142992, 4.143007, 31.535692], [4.143703, 4.143469, 38.988691], [4.118266, 4.117418, 0.029157], [0.087479, 5.524342, 25.851054], [0.1378, 5.523996, 33.310681], [0.10982, 5.523949, 40.762153], [2.670255, 2.761679, 25.851036], [2.6242, 2.761996, 33.310681], [2.654214, 2.762143, 40.772587], [1.380828, 1.381202, 27.79017], [1.381008, 1.380993, 35.266085], [1.380045, 1.380363, 42.69228], [4.145393, 1.383416, 27.64562], [4.143008, 1.381007, 35.08567], [4.143861, 1.379842, 42.581994], [1.380918, 4.14287, 27.789866], [1.380992, 4.142993, 35.266085], [1.380084, 4.143706, 42.692392], [4.145513, 4.140413, 27.6453], [4.142992, 4.143007, 35.08567], [4.143961, 4.14409, 42.582136], [5.4915, -0.000164, 22.081794], [5.396915, -0.000175, 29.582668], [5.3862, 4e-06, 37.041074], [5.474107, 9.9e-05, 44.46299], [2.88844, 2.762115, 29.582724], [2.8998, 2.762004, 37.041074], [2.824467, 2.761949, 44.511713], [0.00678, 2.6e-05, 23.985053], [0.0, 0.0, 31.445485], [-0.002841, 7e-06, 38.897615], [2.757497, 2.761976, 23.985205], [2.762, 2.762, 31.445485], [2.765343, 2.76202, 38.905937], [2.76348, 2.761974, 0.098858], [-0.004745, -4e-06, 27.714644], [0.0, 0.0, 35.175877], [0.002855, 7e-06, 42.611363], [2.765766, 2.761987, 27.714679], [2.762, 2.762, 35.175877], [2.75771, 2.762, 42.648409], [2.752707, 3.6e-05, 25.864964], [2.754228, 5e-06, 33.310681], [2.754709, -1.1e-05, 40.763686], [0.004226, 2.76188, 25.823552], [0.007772, 2.762005, 33.310681], [0.007937, 2.76204, 40.763764], [2.770697, 5.523921, 22.240236], [2.768217, 5.523989, 29.57754], [2.769772, 5.523995, 37.041074], [2.766361, 5.524012, 44.475644], [5.517628, 2.762024, 29.572208], [5.516228, 2.761995, 37.041074], [5.517569, 2.761991, 44.475732]]}}, "run_times": ["r²SCAN relaxation of a strained layer in the DFT code, 4 runs (20 atoms): 21 to 26 s each on 16 vCPUs (AMD EPYC).", "r²SCAN bands and permittivity of a strained layer in the DFT code, 2 runs (20 atoms): 101 to 182 s each on 16 vCPUs (Intel Xeon).", "r²SCAN, HSE06, dielectric-dependent hybrid and spin–orbit levels of a strained layer in the DFT code, 2 runs (20 atoms): 83 to 190 s each on 16 vCPUs (AMD EPYC, Intel Xeon).", "r²SCAN relaxation of the superlattice (120 atoms): 134 s on 16 vCPUs (AMD EPYC)."]}